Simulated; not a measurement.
{"formula": "Y6CrTe2", "space_group": "P-62m", "property": "altermagnetism and spin splitting", "method": {"name": "r²SCAN+rVV10", "program": "dft", "known_error": "Its classing of a given order agreed with a second analysis for all 137 antiferromagnets in our tests, so it is as sure as the calculated order and structure."}, "notes": ["The values leave out spin–orbit coupling.", "The remaining notes are on the crystal's structure and ground state.", "r²SCAN+rVV10 can give a metal moments that are too large, or that the real one lacks, and can choose the wrong order.", "r²SCAN puts the magnetic metals Cr, Fe and Co too low in energy beside many of their compounds, so this crystal's energy above the hull may be too high."], "values": {"is_altermagnet": false, "largest_spin_moment_within_a_sphere_μB": 3.5}, "structure": {"cell": {"a": 8.28, "c": 4.208}, "sites": [["Y", "3f", 0.402, 0, 0], ["Y", "3g", 0.7558, 0, 0.5], ["Cr", "1a", 0, 0, 0], ["Te", "2d", "1/3", "2/3", 0.5]], "relaxed_in": "r²SCAN+rVV10", "starting_structure": "a calculated one from the Alexandria database"}, "ground_state": {"method": "r²SCAN+rVV10", "program": "dft", "energy_above_hull_meV_per_atom": 44, "magnetic_order": "antiferromagnetic"}, "notes_on_the_results": {"notes": ["In the calculated order, spins are opposed in all of the Cr–Cr pairs at 4.21 Å. The real crystal's pattern can be another.", "It isn't an altermagnet, since a translation takes one spin's atoms to the other's, which makes the two spins' bands the same at every k-point. None of the orders that were searched is one."]}}